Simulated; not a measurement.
{"formula": "Ca5V3O12F", "space_group": "P-1", "property": "band gap under pressure", "method": {"name": "r²SCAN, from cells of slightly less and more volume with the shape and atoms relaxed, at 0 K", "program": "dft", "known_error": "In our tests of r²SCAN on nine mostly stiff crystals without moments, the gap's dE/d ln V was on average 1.0 eV from the measured one and its dE/dP 7 meV per GPa, though a soft crystal's error per GPa can be many times that."}, "notes": ["The remaining notes are on the crystal's structure and ground state.", "In our tests on thirteen oxides of pentavalent V, the gap in r²SCAN was from 13% narrower than the measured one to 30% wider, and more often wider."], "caution": "Some of these results are doubtful; see the notes after them.", "values": {"gap_slope_with_pressure_meV_per_GPa": null, "gap_slope_with_log_volume_eV": null, "least_direct_gap_slope_with_log_volume_eV": null, "hydrostatic_bulk_modulus_GPa": null}, "structure": {"cell": {"a": 6.992, "b": 9.619, "c": 9.676, "alpha": 119.82, "beta": 91.01, "gamma": 90.43}, "sites": [["Ca", "2i", 0.0029, 0.1609, 0.3061], ["Ca", "2i", 0.2393, 0.7348, 0.0028], ["Ca", "2i", 0.2502, 0.2591, 0.7564], ["Ca", "2i", 0.2613, 0.4971, 0.2436], ["Ca", "2i", 0.4981, 0.1613, 0.3474], ["V", "2i", 0.2386, 0.524, 0.6322], ["V", "2i", 0.2417, 0.8692, 0.3961], ["V", "2i", 0.2705, 0.1018, 0.9727], ["O", "2i", 0.0413, 0.6038, 0.7451], ["O", "2i", 0.0631, 0.1502, 0.9153], ["O", "2i", 0.0732, 0.7233, 0.2985], ["O", "2i", 0.2131, 0.9703, 0.5997], ["O", "2i", 0.2219, 0.3216, 0.5118], ["O", "2i", 0.2453, 0.9879, 0.3118], ["O", "2i", 0.2792, 0.1924, 0.176], ["O", "2i", 0.2749, 0.8955, 0.8746], ["O", "2i", 0.2748, 0.6247, 0.529], ["O", "2i", 0.4157, 0.5618, 0.7686], ["O", "2i", 0.4474, 0.1696, 0.9018], ["O", "2i", 0.452, 0.7714, 0.3664], ["F", "2i", 0.2462, 0.4919, 1.0016]], "relaxed_in": "r²SCAN", "starting_structure": "a measured one from the Crystallography Open Database"}, "ground_state": {"method": "r²SCAN", "program": "dft", "energy_above_hull_meV_per_atom": 0, "band_gap_eV": 4.29, "magnetic_order": "none"}, "notes_on_the_results": {"notes": ["Under pressure the structure rearranges, with atoms moving by up to 0.16 Å, so the numbers that follow may be far off, and don't count as results. With 2% less and more volume (steps of 0.02 in ln V), and the shape and atoms relaxed, the pressure changes by +1.55 and −1.12 GPa, which is a bulk modulus of 66.6 GPa. Each 1% of volume changes a by 0.06%, b by 0.57% and c by 0.39%, and the angles too. The r²SCAN gap changes by +15 meV when squeezed and by −15 meV when stretched, so dE/d ln V is −0.76 eV and dE/dP is 11.4 meV per GPa. The least direct gap changes by +12 meV when squeezed and by −10 meV when stretched, so its dE/d ln V is −0.53 eV and its dE/dP is 8.0 meV per GPa.", "Its elastic constants didn't settle whether the structure is mechanically stable, and these results are for it with its symmetry kept."]}, "run_times": {"this_property": ["r²SCAN relaxation in a fixed cell, 11 runs (42 atoms, 80 k-points): from 33 s (1 step) to 1.8 min (5 steps) on 16 vCPUs (AMD EPYC), summing to 16 min.", "r²SCAN single point with band energies, 3 runs (42 atoms, 24 k-points): from 30 s (bands at 58 k-points) to 42 s (bands at 67 k-points) on 16 vCPUs (AMD EPYC), summing to 1.7 min.", "Together these used 4.7 vCPU-hours."]}}